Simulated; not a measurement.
{"series": "A molecule breaks one of its bonds on a bare surface (the etchant: COF₂)", "what_changes": "the surface and its site", "about": "These values are gathered from the members' own records, and the series may have further members that aren't given here. A pair of members is compared in the methods that have both. The methods disagree on it if two put it in opposite orders, each by more than any stated margin, and it's otherwise too close to tell if one is within that margin. Signs are counted likewise. A percentage is null where the mean size is within the margin. Agreement between methods doesn't show that they're right.", "quantities": [{"quantity": "the barrier from the lowest earlier minimum on the surface to the saddle, in eV", "methods_and_checks": ["Plane-wave PAW DFT on slabs in VASP 6.6.1, with no zero-point terms. A learned potential proposed the structures, r²SCAN+rVV10 converged them, and any other method is a single point on those. This sort of step hasn't been checked against measurements. Where 17 saddles from the same search were set against experiments, mostly for small molecules on silicon and metals, r²SCAN+rVV10's energy from the gas was off by 0.38 eV on average (70% of their mean size), and too low in 16. These checks, and any counts of repeated searches, are from calculations in our DFT code, another code. The quickest 26 of 28 steps that were searched afresh in both codes had the same sort of outcome, though in one a search found only a part of the path. Their r²SCAN+rVV10 barriers and other energies differed by a mean 0.018 eV (under 2%), and by at most 0.05 eV but for two reaction energies (0.13 and 0.28 eV), whose searches probably found different products. The other 2 weren't compared. RPBE has no dispersion term, so can put a state that dispersion binds, as it does a large adsorbed molecule, far too high. The methods' agreement is therefore also counted without it."], "members": [{"member": "a free monolayer of MoS₂, with one top S in 16 missing", "r²SCAN+rVV10": 1.6, "HSE06-D3(BJ)": 2.07, "rev-vdW-DF2": 1.39, "RPBE": 1.86}, {"member": "bare AlN(10-10)", "note": "A path with no barrier was found. The path's own product is bonded to its own periodic image, in a chain along the surface. "}, {"member": "bare GaAs(110)", "note": "Its own record lists a doubt. Its path starts from an adduct with the surface, whose forming wasn't followed.", "r²SCAN+rVV10": 0.16, "HSE06-D3(BJ)": 0.39, "rev-vdW-DF2": 0.02, "RPBE": 0.32}, {"member": "bare GaN(10-10)", "note": "Its own record lists a doubt. Its path starts from an adduct with the surface, whose forming wasn't followed.", "r²SCAN+rVV10": 0.41, "HSE06-D3(BJ)": 0.53, "rev-vdW-DF2": 0.36, "RPBE": 0.41}, {"member": "bare GaSb(110)", "note": "Its own record lists a doubt. Its path starts from an adduct with the surface, whose forming wasn't followed.", "r²SCAN+rVV10": 0.39, "HSE06-D3(BJ)": 0.67, "rev-vdW-DF2": 0.2, "RPBE": 0.48}, {"member": "bare Ge(100), with buckled dimers (p(2×2))", "note": "Its own record lists a doubt. Its path starts from an adduct with the surface, whose forming wasn't followed.", "r²SCAN+rVV10": 0.26, "HSE06-D3(BJ)": 0.4, "rev-vdW-DF2": 0.21, "RPBE": 0.27}, {"member": "bare Ge(111), with adatoms and rest atoms (2×2)", "note": "Other bonds changed too, so its value isn't this step's."}, {"member": "bare In₀.₅Ga₀.₅As(110)", "note": "Its own record lists a doubt. Its path starts from an adduct with the surface, whose forming wasn't followed. Its path leads to COF (on 1 As) + F (on 1 In), in a form 0.51 eV above the lowest product found in r²SCAN+rVV10. The barrier to that one wasn't calculated.", "r²SCAN+rVV10": 0.06, "HSE06-D3(BJ)": 0.16, "rev-vdW-DF2": 0.03, "RPBE": 0.03}, {"member": "bare MgO(100)", "note": "Its own record lists a doubt. Its saddle is very loose, or another motion's. Its path starts from an adduct with the surface, whose forming wasn't followed. DFT also followed a path whose top lies 0.68 eV lower. It was passed over for a side reaction or for its product, so there may be an easier way.", "r²SCAN+rVV10": 0.76, "HSE06-D3(BJ)": 0.73, "rev-vdW-DF2": 0.63, "RPBE": 0.31}, {"member": "bare Si₀.₅Ge₀.₅(100), with buckled dimers (p(2×2))", "note": "Its own record lists a doubt. Its path starts from an adduct with the surface, whose forming wasn't followed.", "r²SCAN+rVV10": 0.66, "HSE06-D3(BJ)": 0.87, "rev-vdW-DF2": 0.48, "RPBE": 0.63}, {"member": "bare amorphous Al₂O₃", "note": "Its own record lists a doubt. Its path starts from an adduct with the surface, whose forming wasn't followed. Its path leads to COF (on 1 Al and 1 O) + F (on 1 Al), in a form 1.44 eV above the lowest product found in r²SCAN+rVV10. The barrier to that one wasn't calculated.", "r²SCAN+rVV10": 0.03, "HSE06-D3(BJ)": 0.1, "rev-vdW-DF2": 0.02, "RPBE": 0.02}, {"member": "bare amorphous InGaZnO₄", "note": "Its own record lists a doubt. Its path starts from an adduct with the surface, whose forming wasn't followed. Its path starts after some of the surface's atoms have changed their bonds, whose barrier wasn't calculated. Its path leads to COF (on 1 Ga and 1 O) + F (on 2 Zn), in a form 1.14 eV above the lowest product found in r²SCAN+rVV10. The barrier to that one wasn't calculated.", "r²SCAN+rVV10": 0.28, "HSE06-D3(BJ)": 0.31, "rev-vdW-DF2": 0.26, "RPBE": 0.27}, {"member": "bare anatase TiO₂(101)", "note": "Its own record lists a doubt. Its path starts from an adduct with the surface, whose forming wasn't followed.", "r²SCAN+rVV10": 0.29, "HSE06-D3(BJ)": 0.5, "rev-vdW-DF2": 0.29, "RPBE": 0.57}, {"member": "bare bixbyite In₂O₃(111)", "note": "A path with no barrier was found."}, {"member": "bare bixbyite Y₂O₃(111)", "note": "A path with no barrier was found."}, {"member": "bare diamond(100), with symmetric dimers (2×1)", "note": "No path was found."}, {"member": "bare hexagonal La₂O₃(0001)", "note": "Its own record lists a doubt. Its path starts from an adduct with the surface, whose forming wasn't followed.", "r²SCAN+rVV10": 0.06, "HSE06-D3(BJ)": 0.09, "rev-vdW-DF2": 0.03, "RPBE": -0.01}, {"member": "bare monoclinic ZrO₂(-111)", "note": "A path with no barrier was found."}, {"member": "bare rutile GeO₂(110)", "note": "Its own record lists a doubt.", "r²SCAN+rVV10": 0.68, "HSE06-D3(BJ)": 0.84, "rev-vdW-DF2": 0.61, "RPBE": 0.69}, {"member": "bare rutile SnO₂(110)", "note": "No path was found."}, {"member": "bare wurtzite ZnO(10-10)", "note": "Its own record lists a doubt. Its path starts from an adduct with the surface, whose forming wasn't followed.", "r²SCAN+rVV10": 0.14, "HSE06-D3(BJ)": 0.26, "rev-vdW-DF2": 0.16, "RPBE": 0.21}, {"member": "bare α-Al₂O₃(0001)", "note": "Its own record lists a doubt. ", "r²SCAN+rVV10": 0.1, "HSE06-D3(BJ)": 0.19, "rev-vdW-DF2": 0.09, "RPBE": 0.3}, {"member": "bare α-Al₂O₃(1-102)", "note": "A path with no barrier was found."}, {"member": "bare β-Ga₂O₃(010)", "note": "A path with no barrier was found."}, {"member": "bare β-Si₃N₄(0001)", "note": "A path with no barrier was found. Its path starts from an adduct with the surface, whose forming wasn't followed."}, {"member": "bare β-Si₃N₄(10-10)", "note": "Its own record lists a doubt. DFT also followed a path whose top lies 0.21 eV lower. It was passed over for a side reaction or for its product, so there may be an easier way. Its path leads to COF (on 1 N) + F (on 1 Si), in a form 3.27 eV above the lowest product found in r²SCAN+rVV10. The barrier to that one wasn't calculated.", "r²SCAN+rVV10": 0.75, "HSE06-D3(BJ)": 0.89, "rev-vdW-DF2": 0.64, "RPBE": 0.7}], "agreement": {"margin": 0.03, "all methods but RPBE": {"on_each_member's_sign": {"agree": 12, "disagree": 0, "too_close_to_tell": 4}, "on_each_pair's_order": {"agree": 95, "disagree": 9, "too_close_to_tell": 16}}, "all methods": {"on_each_member's_sign": {"agree": 12, "disagree": 0, "too_close_to_tell": 4}, "on_each_pair's_order": {"agree": 87, "disagree": 15, "too_close_to_tell": 18}}, "HSE06-D3(BJ) against r²SCAN+rVV10": {"on_each_member's_sign": {"agree": 15, "disagree": 0, "too_close_to_tell": 1}, "on_each_pair's_order": {"agree": 103, "disagree": 3, "too_close_to_tell": 14}, "mean_difference": 0.148, "mean_absolute_difference_as_percent_of_the_mean_size": 36.7, "mean_absolute_difference_in_changes_between_members_as_percent_of_their_mean_size": 30.4}, "rev-vdW-DF2 against r²SCAN+rVV10": {"on_each_member's_sign": {"agree": 12, "disagree": 0, "too_close_to_tell": 4}, "on_each_pair's_order": {"agree": 101, "disagree": 3, "too_close_to_tell": 16}, "mean_difference": -0.0756, "mean_absolute_difference_as_percent_of_the_mean_size": 18.9, "mean_absolute_difference_in_changes_between_members_as_percent_of_their_mean_size": 20.2}, "RPBE against r²SCAN+rVV10": {"on_each_member's_sign": {"agree": 13, "disagree": 0, "too_close_to_tell": 3}, "on_each_pair's_order": {"agree": 94, "disagree": 10, "too_close_to_tell": 16}, "mean_difference": 0.0269, "mean_absolute_difference_as_percent_of_the_mean_size": 26.1, "mean_absolute_difference_in_changes_between_members_as_percent_of_their_mean_size": 41.4}}}, {"quantity": "the largest rise on the whole way from the reactants to the products, any desorption included, in eV"}, {"quantity": "the saddle's energy from the gas, in eV", "methods_and_checks": ["Plane-wave PAW DFT on slabs in VASP 6.6.1, with no zero-point terms. A learned potential proposed the structures, r²SCAN+rVV10 converged them, and any other method is a single point on those. This sort of step hasn't been checked against measurements. Where 17 saddles from the same search were set against experiments, mostly for small molecules on silicon and metals, r²SCAN+rVV10's energy from the gas was off by 0.38 eV on average (70% of their mean size), and too low in 16. These checks, and any counts of repeated searches, are from calculations in our DFT code, another code. The quickest 26 of 28 steps that were searched afresh in both codes had the same sort of outcome, though in one a search found only a part of the path. Their r²SCAN+rVV10 barriers and other energies differed by a mean 0.018 eV (under 2%), and by at most 0.05 eV but for two reaction energies (0.13 and 0.28 eV), whose searches probably found different products. The other 2 weren't compared. RPBE has no dispersion term, so can put a state that dispersion binds, as it does a large adsorbed molecule, far too high. The methods' agreement is therefore also counted without it."], "members": [{"member": "a free monolayer of MoS₂, with one top S in 16 missing", "r²SCAN+rVV10": 1.33, "HSE06-D3(BJ)": 1.8, "rev-vdW-DF2": 1.17, "RPBE": 1.99}, {"member": "bare AlN(10-10)", "note": "A path with no barrier was found. The path's own product is bonded to its own periodic image, in a chain along the surface. "}, {"member": "bare GaAs(110)", "note": "Its own record lists a doubt. Its path starts from an adduct with the surface, whose forming wasn't followed.", "r²SCAN+rVV10": -0.34, "HSE06-D3(BJ)": -0.05, "rev-vdW-DF2": -0.32, "RPBE": 0.46}, {"member": "bare GaN(10-10)", "note": "Its own record lists a doubt. Its path starts from an adduct with the surface, whose forming wasn't followed.", "r²SCAN+rVV10": -1.81, "HSE06-D3(BJ)": -1.61, "rev-vdW-DF2": -1.58, "RPBE": -0.7}, {"member": "bare GaSb(110)", "note": "Its own record lists a doubt. Its path starts from an adduct with the surface, whose forming wasn't followed.", "r²SCAN+rVV10": -0.02, "HSE06-D3(BJ)": 0.27, "rev-vdW-DF2": -0.1, "RPBE": 0.62}, {"member": "bare Ge(100), with buckled dimers (p(2×2))", "note": "Its own record lists a doubt. Its path starts from an adduct with the surface, whose forming wasn't followed.", "r²SCAN+rVV10": -0.31, "HSE06-D3(BJ)": 0.06, "rev-vdW-DF2": -0.23, "RPBE": 0.47}, {"member": "bare Ge(111), with adatoms and rest atoms (2×2)", "note": "Its own record lists a doubt.", "r²SCAN+rVV10": -0.07, "HSE06-D3(BJ)": 0.18, "rev-vdW-DF2": -0.02, "RPBE": 0.56}, {"member": "bare In₀.₅Ga₀.₅As(110)", "note": "Its own record lists a doubt. Its path starts from an adduct with the surface, whose forming wasn't followed. Its path leads to COF (on 1 As) + F (on 1 In), in a form 0.51 eV above the lowest product found in r²SCAN+rVV10. The barrier to that one wasn't calculated.", "r²SCAN+rVV10": -0.52, "HSE06-D3(BJ)": -0.2, "rev-vdW-DF2": -0.48, "RPBE": 0.25}, {"member": "bare MgO(100)", "note": "Its own record lists a doubt. Its saddle is very loose, or another motion's. Its path starts from an adduct with the surface, whose forming wasn't followed.", "r²SCAN+rVV10": -0.78, "HSE06-D3(BJ)": -0.72, "rev-vdW-DF2": -0.64, "RPBE": -0.18}, {"member": "bare Si₀.₅Ge₀.₅(100), with buckled dimers (p(2×2))", "note": "Its own record lists a doubt. Its path starts from an adduct with the surface, whose forming wasn't followed.", "r²SCAN+rVV10": -0.88, "HSE06-D3(BJ)": -0.54, "rev-vdW-DF2": -0.76, "RPBE": 0.0}, {"member": "bare amorphous Al₂O₃", "note": "Its own record lists a doubt. Its path starts from an adduct with the surface, whose forming wasn't followed. Its path leads to COF (on 1 Al and 1 O) + F (on 1 Al), in a form 1.44 eV above the lowest product found in r²SCAN+rVV10. The barrier to that one wasn't calculated.", "r²SCAN+rVV10": -1.76, "HSE06-D3(BJ)": -1.57, "rev-vdW-DF2": -1.49, "RPBE": -0.78}, {"member": "bare amorphous InGaZnO₄", "note": "Its own record lists a doubt. Its path starts from an adduct with the surface, whose forming wasn't followed. Its path starts after some of the surface's atoms have changed their bonds, whose barrier wasn't calculated. Its path leads to COF (on 1 Ga and 1 O) + F (on 2 Zn), in a form 1.14 eV above the lowest product found in r²SCAN+rVV10. The barrier to that one wasn't calculated.", "r²SCAN+rVV10": -1.2, "HSE06-D3(BJ)": -0.96, "rev-vdW-DF2": -0.75, "RPBE": 0.5}, {"member": "bare anatase TiO₂(101)", "note": "Its own record lists a doubt. Its path starts from an adduct with the surface, whose forming wasn't followed.", "r²SCAN+rVV10": -0.4, "HSE06-D3(BJ)": -0.07, "rev-vdW-DF2": -0.23, "RPBE": 0.61}, {"member": "bare bixbyite In₂O₃(111)", "note": "A path with no barrier was found."}, {"member": "bare bixbyite Y₂O₃(111)", "note": "A path with no barrier was found."}, {"member": "bare diamond(100), with symmetric dimers (2×1)", "note": "No path was found."}, {"member": "bare hexagonal La₂O₃(0001)", "note": "Its own record lists a doubt. Its path starts from an adduct with the surface, whose forming wasn't followed.", "r²SCAN+rVV10": -1.95, "HSE06-D3(BJ)": -1.95, "rev-vdW-DF2": -1.72, "RPBE": -0.9}, {"member": "bare monoclinic ZrO₂(-111)", "note": "A path with no barrier was found."}, {"member": "bare rutile GeO₂(110)", "note": "Its own record lists a doubt.", "r²SCAN+rVV10": -0.18, "HSE06-D3(BJ)": 0.15, "rev-vdW-DF2": -0.01, "RPBE": 0.83}, {"member": "bare rutile SnO₂(110)", "note": "No path was found."}, {"member": "bare wurtzite ZnO(10-10)", "note": "Its own record lists a doubt. Its path starts from an adduct with the surface, whose forming wasn't followed.", "r²SCAN+rVV10": -1.35, "HSE06-D3(BJ)": -1.14, "rev-vdW-DF2": -1.04, "RPBE": -0.25}, {"member": "bare α-Al₂O₃(0001)", "note": "Its own record lists a doubt. ", "r²SCAN+rVV10": -0.84, "HSE06-D3(BJ)": -0.64, "rev-vdW-DF2": -0.66, "RPBE": 0.12}, {"member": "bare α-Al₂O₃(1-102)", "note": "A path with no barrier was found."}, {"member": "bare β-Ga₂O₃(010)", "note": "A path with no barrier was found."}, {"member": "bare β-Si₃N₄(0001)", "note": "A path with no barrier was found. Its path starts from an adduct with the surface, whose forming wasn't followed."}, {"member": "bare β-Si₃N₄(10-10)", "note": "Its own record lists a doubt. Its path leads to COF (on 1 N) + F (on 1 Si), in a form 3.27 eV above the lowest product found in r²SCAN+rVV10. The barrier to that one wasn't calculated.", "r²SCAN+rVV10": -0.26, "HSE06-D3(BJ)": -0.06, "rev-vdW-DF2": -0.21, "RPBE": 0.36}], "agreement": {"margin": 0.03, "all methods but RPBE": {"on_each_member's_sign": {"agree": 13, "disagree": 4}, "on_each_pair's_order": {"agree": 123, "disagree": 7, "too_close_to_tell": 6}}, "all methods": {"on_each_member's_sign": {"agree": 6, "disagree": 10, "too_close_to_tell": 1}, "on_each_pair's_order": {"agree": 114, "disagree": 19, "too_close_to_tell": 3}}, "HSE06-D3(BJ) against r²SCAN+rVV10": {"on_each_member's_sign": {"agree": 13, "disagree": 3, "too_close_to_tell": 1}, "on_each_pair's_order": {"agree": 127, "disagree": 4, "too_close_to_tell": 5}, "mean_difference": 0.252, "mean_absolute_difference_as_percent_of_the_mean_size": 30.6, "mean_absolute_difference_in_changes_between_members_as_percent_of_their_mean_size": 13.9}, "rev-vdW-DF2 against r²SCAN+rVV10": {"on_each_member's_sign": {"agree": 14, "disagree": 0, "too_close_to_tell": 3}, "on_each_pair's_order": {"agree": 126, "disagree": 3, "too_close_to_tell": 7}, "mean_difference": 0.134, "mean_absolute_difference_as_percent_of_the_mean_size": 19.6, "mean_absolute_difference_in_changes_between_members_as_percent_of_their_mean_size": 18.5}, "RPBE against r²SCAN+rVV10": {"on_each_member's_sign": {"agree": 6, "disagree": 9, "too_close_to_tell": 2}, "on_each_pair's_order": {"agree": 116, "disagree": 17, "too_close_to_tell": 3}, "mean_difference": 0.9, "mean_absolute_difference_as_percent_of_the_mean_size": 109.3, "mean_absolute_difference_in_changes_between_members_as_percent_of_their_mean_size": 32.1}}}, {"quantity": "the adsorption energy, in eV", "methods_and_checks": ["Plane-wave PAW DFT on slabs in VASP 6.6.1, with no zero-point terms. A learned potential proposed the structures, r²SCAN+rVV10 converged them, and any other method is a single point on those. This sort of step hasn't been checked against measurements. Where 17 saddles from the same search were set against experiments, mostly for small molecules on silicon and metals, r²SCAN+rVV10's energy from the gas was off by 0.38 eV on average (70% of their mean size), and too low in 16. These checks, and any counts of repeated searches, are from calculations in our DFT code, another code. The quickest 26 of 28 steps that were searched afresh in both codes had the same sort of outcome, though in one a search found only a part of the path. Their r²SCAN+rVV10 barriers and other energies differed by a mean 0.018 eV (under 2%), and by at most 0.05 eV but for two reaction energies (0.13 and 0.28 eV), whose searches probably found different products. The other 2 weren't compared. RPBE has no dispersion term, so can put a state that dispersion binds, as it does a large adsorbed molecule, far too high. The methods' agreement is therefore also counted without it."], "members": [{"member": "a free monolayer of MoS₂, with one top S in 16 missing", "r²SCAN+rVV10": -0.27, "HSE06-D3(BJ)": -0.27, "rev-vdW-DF2": -0.23, "RPBE": 0.13}, {"member": "bare GaAs(110)", "note": "Its own record lists a doubt. Its path starts from an adduct with the surface, whose forming wasn't followed.", "r²SCAN+rVV10": -0.5, "HSE06-D3(BJ)": -0.44, "rev-vdW-DF2": -0.34, "RPBE": 0.14}, {"member": "bare GaN(10-10)", "note": "Its own record lists a doubt. Its path starts from an adduct with the surface, whose forming wasn't followed. The gas can also bind as an adduct, at -2.22 eV in r²SCAN+rVV10.", "r²SCAN+rVV10": -0.49}, {"member": "bare GaSb(110)", "note": "Its own record lists a doubt. Its path starts from an adduct with the surface, whose forming wasn't followed.", "r²SCAN+rVV10": -0.41, "HSE06-D3(BJ)": -0.4, "rev-vdW-DF2": -0.29, "RPBE": 0.14}, {"member": "bare Ge(100), with buckled dimers (p(2×2))", "note": "Its lowest adsorbed state is an adduct, at -0.57 eV in r²SCAN+rVV10. Its path starts from an adduct with the surface, whose forming wasn't followed."}, {"member": "bare Ge(111), with adatoms and rest atoms (2×2)", "note": "Its own record lists a doubt.", "r²SCAN+rVV10": -0.26, "HSE06-D3(BJ)": -0.25, "rev-vdW-DF2": -0.21, "RPBE": 0.09}, {"member": "bare In₀.₅Ga₀.₅As(110)", "note": "Its own record lists a doubt. Its path starts from an adduct with the surface, whose forming wasn't followed. The gas can also bind as an adduct, at -0.58 eV in r²SCAN+rVV10.", "r²SCAN+rVV10": -0.52}, {"member": "bare Si₀.₅Ge₀.₅(100), with buckled dimers (p(2×2))", "note": "Its lowest adsorbed state is an adduct, at -1.54 eV in r²SCAN+rVV10. Its path starts from an adduct with the surface, whose forming wasn't followed."}, {"member": "bare amorphous Al₂O₃", "note": "Its own record lists a doubt. Its path starts from an adduct with the surface, whose forming wasn't followed. The gas can also bind as an adduct, at -1.79 eV in r²SCAN+rVV10.", "r²SCAN+rVV10": -0.82}, {"member": "bare amorphous InGaZnO₄", "note": "Its own record lists a doubt. Its path starts from an adduct with the surface, whose forming wasn't followed. Its path starts after some of the surface's atoms have changed their bonds, whose barrier wasn't calculated. The gas can also bind as an adduct, at -1.48 eV in r²SCAN+rVV10.", "r²SCAN+rVV10": -0.87}, {"member": "bare anatase TiO₂(101)", "note": "Its own record lists a doubt. Its path starts from an adduct with the surface, whose forming wasn't followed.", "r²SCAN+rVV10": -0.69, "HSE06-D3(BJ)": -0.57, "rev-vdW-DF2": -0.52, "RPBE": 0.04}, {"member": "bare diamond(100), with symmetric dimers (2×1)", "note": "Its own record lists a doubt.", "r²SCAN+rVV10": -0.3, "HSE06-D3(BJ)": -0.2, "rev-vdW-DF2": -0.23, "RPBE": 0.18}, {"member": "bare hexagonal La₂O₃(0001)", "note": "Its lowest adsorbed state is an adduct, at -2.02 eV in r²SCAN+rVV10. Its path starts from an adduct with the surface, whose forming wasn't followed."}, {"member": "bare monoclinic ZrO₂(-111)", "r²SCAN+rVV10": -0.76, "HSE06-D3(BJ)": -0.6, "rev-vdW-DF2": -0.58, "RPBE": 0.2}, {"member": "bare rutile GeO₂(110)", "note": "Its own record lists a doubt.", "r²SCAN+rVV10": -0.86, "HSE06-D3(BJ)": -0.68, "rev-vdW-DF2": -0.62, "RPBE": 0.14}, {"member": "bare wurtzite ZnO(10-10)", "note": "Its own record lists a doubt. Its path starts from an adduct with the surface, whose forming wasn't followed. The gas can also bind as an adduct, at -1.49 eV in r²SCAN+rVV10.", "r²SCAN+rVV10": -0.5}, {"member": "bare α-Al₂O₃(0001)", "note": "Its own record lists a doubt.", "r²SCAN+rVV10": -0.95, "HSE06-D3(BJ)": -0.83, "rev-vdW-DF2": -0.75, "RPBE": -0.18}, {"member": "bare α-Al₂O₃(1-102)", "r²SCAN+rVV10": -0.53, "HSE06-D3(BJ)": -0.4, "rev-vdW-DF2": -0.39, "RPBE": 0.17}, {"member": "bare β-Ga₂O₃(010)", "r²SCAN+rVV10": -0.91, "HSE06-D3(BJ)": -0.69, "rev-vdW-DF2": -0.65, "RPBE": 0.02}, {"member": "bare β-Si₃N₄(0001)", "note": "Its lowest adsorbed state is an adduct, at -3.18 eV in r²SCAN+rVV10. Its path starts from an adduct with the surface, whose forming wasn't followed."}, {"member": "bare β-Si₃N₄(10-10)", "note": "Its own record lists a doubt.", "r²SCAN+rVV10": -1.02, "HSE06-D3(BJ)": -0.95, "rev-vdW-DF2": -0.85, "RPBE": -0.34}], "agreement": {"margin": 0.03, "all methods but RPBE": {"on_each_member's_sign": {"agree": 12, "disagree": 0}, "on_each_pair's_order": {"agree": 59, "disagree": 2, "too_close_to_tell": 5}}, "all methods": {"on_each_member's_sign": {"agree": 2, "disagree": 9, "too_close_to_tell": 1}, "on_each_pair's_order": {"agree": 38, "disagree": 13, "too_close_to_tell": 15}}, "HSE06-D3(BJ) against r²SCAN+rVV10": {"on_each_member's_sign": {"agree": 12, "disagree": 0}, "on_each_pair's_order": {"agree": 59, "disagree": 1, "too_close_to_tell": 6}, "mean_difference": 0.0983, "mean_absolute_difference_as_percent_of_the_mean_size": 15.8, "mean_absolute_difference_in_changes_between_members_as_percent_of_their_mean_size": 25.2}, "rev-vdW-DF2 against r²SCAN+rVV10": {"on_each_member's_sign": {"agree": 12, "disagree": 0}, "on_each_pair's_order": {"agree": 61, "disagree": 0, "too_close_to_tell": 5}, "mean_difference": 0.15, "mean_absolute_difference_as_percent_of_the_mean_size": 24.1, "mean_absolute_difference_in_changes_between_members_as_percent_of_their_mean_size": 24.8}, "RPBE against r²SCAN+rVV10": {"on_each_member's_sign": {"agree": 2, "disagree": 9, "too_close_to_tell": 1}, "on_each_pair's_order": {"agree": 39, "disagree": 12, "too_close_to_tell": 15}, "mean_difference": 0.682, "mean_absolute_difference_as_percent_of_the_mean_size": 109.8, "mean_absolute_difference_in_changes_between_members_as_percent_of_their_mean_size": 76.3}}}, {"quantity": "the reaction energy, in eV", "methods_and_checks": ["Plane-wave PAW DFT on slabs in VASP 6.6.1, with no zero-point terms. A learned potential proposed the structures, r²SCAN+rVV10 converged them, and any other method is a single point on those. This sort of step hasn't been checked against measurements. Where 17 saddles from the same search were set against experiments, mostly for small molecules on silicon and metals, r²SCAN+rVV10's energy from the gas was off by 0.38 eV on average (70% of their mean size), and too low in 16. These checks, and any counts of repeated searches, are from calculations in our DFT code, another code. The quickest 26 of 28 steps that were searched afresh in both codes had the same sort of outcome, though in one a search found only a part of the path. Their r²SCAN+rVV10 barriers and other energies differed by a mean 0.018 eV (under 2%), and by at most 0.05 eV but for two reaction energies (0.13 and 0.28 eV), whose searches probably found different products. The other 2 weren't compared. RPBE has no dispersion term, so can put a state that dispersion binds, as it does a large adsorbed molecule, far too high. The methods' agreement is therefore also counted without it. A member's note names its product. In a plain one just one of the gas's bonds has parted, no halogen has taken the site of one of the surface's anions, and no two of those have bonded. A product that has reacted further can lie far lower, and so doesn't compare with plain ones."], "members": [{"member": "a free monolayer of MoS₂, with one top S in 16 missing", "note": "Its path ends as COF (near the surface, with no covalent bond to it) + F (on 3 Mo). It's to the lowest product found, which is at another bond or site than the path. The path's own is +0.76 eV in r²SCAN+rVV10. The lowest product found with no other bond of the gas parted is COF (on 1 S) + F (on 2 Mo).", "r²SCAN+rVV10": 0.55, "HSE06-D3(BJ)": 0.74, "rev-vdW-DF2": 0.61, "RPBE": 1.51}, {"member": "bare AlN(10-10)", "note": "Its own record lists a doubt. The path's own product is bonded to its own periodic image, in a chain along the surface. Its path ends as COF (on 1 Al and 1 N) + F (on 1 Al), with the surface's Al86–N91 formed, and Al86–N92 parted.", "r²SCAN+rVV10": -5.23, "HSE06-D3(BJ)": -5.04, "rev-vdW-DF2": -4.84, "RPBE": -4.14}, {"member": "bare GaAs(110)", "note": "Its own record lists a doubt. Its path starts from an adduct with the surface, whose forming wasn't followed. Its path ends as COF (on 1 As) + F (on 1 Ga). It's to the lowest product found, which is at another bond or site than the path. The path's own is -0.96 eV in r²SCAN+rVV10. The lowest product found with no other bond of the gas parted is another form of COF (on 1 As) + F (on 1 Ga).", "r²SCAN+rVV10": -1.25, "HSE06-D3(BJ)": -1.15, "rev-vdW-DF2": -1.18, "RPBE": -0.63}, {"member": "bare GaN(10-10)", "note": "Its own record lists a doubt. Its path starts from an adduct with the surface, whose forming wasn't followed. Its path ends as COF (on 1 Ga and 1 N) + F (on 1 Ga).", "r²SCAN+rVV10": -3.77, "HSE06-D3(BJ)": -3.62, "rev-vdW-DF2": -3.41, "RPBE": -2.7}, {"member": "bare GaSb(110)", "note": "Its own record lists a doubt. Its path starts from an adduct with the surface, whose forming wasn't followed. Its path ends as COF (on 1 Sb) + F (on 1 Ga). It's to the lowest product found, which is at another bond or site than the path. The path's own is -0.80 eV in r²SCAN+rVV10. The lowest product found with no other bond of the gas parted is another form of COF (on 1 Sb) + F (on 1 Ga).", "r²SCAN+rVV10": -1.11, "HSE06-D3(BJ)": -1.0, "rev-vdW-DF2": -1.1, "RPBE": -0.59}, {"member": "bare Ge(100), with buckled dimers (p(2×2))", "note": "Its own record lists a doubt. Its path starts from an adduct with the surface, whose forming wasn't followed. Its path ends as COF (on 1 Ge) + F (on 1 Ge).", "r²SCAN+rVV10": -1.95, "HSE06-D3(BJ)": -1.81, "rev-vdW-DF2": -1.7, "RPBE": -1.38}, {"member": "bare Ge(111), with adatoms and rest atoms (2×2)", "note": "Its own record lists a doubt. Its path ends as COF (on 1 Ge) + F (on 1 Ge).", "r²SCAN+rVV10": -1.57, "HSE06-D3(BJ)": -1.46, "rev-vdW-DF2": -1.33, "RPBE": -1.02}, {"member": "bare In₀.₅Ga₀.₅As(110)", "note": "Its own record lists a doubt. Its path starts from an adduct with the surface, whose forming wasn't followed. Its path ends as COF (on 1 As) + F (on 1 In). It's to the lowest product found, which is at another bond or site than the path. The path's own is -0.85 eV in r²SCAN+rVV10. The lowest product found with no other bond of the gas parted is COF (on 1 As) + F (on 1 Ga).", "r²SCAN+rVV10": -1.36, "HSE06-D3(BJ)": -1.23, "rev-vdW-DF2": -1.27, "RPBE": -0.72}, {"member": "bare MgO(100)", "note": "Its own record lists a doubt. Its path starts from an adduct with the surface, whose forming wasn't followed. Its path ends as COF (on 1 Mg and 1 O) + F (on 2 Mg), with the surface's Mg33–O81 parted.", "r²SCAN+rVV10": -0.79, "HSE06-D3(BJ)": -0.73, "rev-vdW-DF2": -0.66, "RPBE": -0.21}, {"member": "bare Si₀.₅Ge₀.₅(100), with buckled dimers (p(2×2))", "note": "Its own record lists a doubt. Its path starts from an adduct with the surface, whose forming wasn't followed. Its path ends as COF (on 1 Ge and 1 Si) + F (on 1 Si). It's to the lowest product found, which is at another bond or site than the path. The path's own is -2.81 eV in r²SCAN+rVV10. The lowest product found with no other bond of the gas parted is COF (on 1 Ge) + F (on 1 Si).", "r²SCAN+rVV10": -2.94, "HSE06-D3(BJ)": -2.78, "rev-vdW-DF2": -2.61, "RPBE": -2.26}, {"member": "bare amorphous Al₂O₃", "note": "Its own record lists a doubt. Its path starts from an adduct with the surface, whose forming wasn't followed. Its path ends as COF (on 1 Al and 1 O) + F (on 1 Al), with the surface's O71–Al89 parted. It's to the lowest product found, which is at another bond or site than the path. The path's own is -1.87 eV in r²SCAN+rVV10. The lowest product also has O50–Al88, O56–Al88 and Al58–O82 formed, and O67–Al75 and O71–Al89 parted, which its energy includes. The lowest product found with no other bond of the gas parted is another form of COF (on 1 Al and 1 O) + F (on 1 Al).", "r²SCAN+rVV10": -3.3, "HSE06-D3(BJ)": -3.17, "rev-vdW-DF2": -3.11, "RPBE": -2.37}, {"member": "bare amorphous InGaZnO₄", "note": "Its own record lists a doubt. Its path starts from an adduct with the surface, whose forming wasn't followed. Its path starts after some of the surface's atoms have changed their bonds, whose barrier wasn't calculated. Its path ends as COF (on 1 Ga and 1 O) + F (on 2 Zn), with the surface's O56–Ga84 and In59–O74 formed. It's to the lowest product found, which is at another bond or site than the path. The path's own is -1.94 eV in r²SCAN+rVV10. The lowest product also has O66–Ga81 parted, which its energy includes. The lowest product found with no other bond of the gas parted is COF (on 1 O and 1 Zn) + F (on 1 Ga).", "r²SCAN+rVV10": -3.08, "HSE06-D3(BJ)": -3.05, "rev-vdW-DF2": -2.67, "RPBE": -2.11}, {"member": "bare anatase TiO₂(101)", "note": "Its own record lists a doubt. Its path starts from an adduct with the surface, whose forming wasn't followed. Its path ends as COF (on 1 O and 1 Ti) + F (on 1 Ti). It's to the lowest product found, which is at another bond or site than the path. The path's own is -1.75 eV in r²SCAN+rVV10. The lowest product found with no other bond of the gas parted is another form of COF (on 1 O and 1 Ti) + F (on 1 Ti).", "r²SCAN+rVV10": -2.06, "HSE06-D3(BJ)": -1.88, "rev-vdW-DF2": -1.78, "RPBE": -0.96}, {"member": "bare bixbyite In₂O₃(111)", "note": "Its path ends as COF (on 1 In and 1 O) + F (on 2 In), with the surface's In106–O115 parted. It's to the lowest product found, which is at another bond or site than the path. The path's own is -2.42 eV in r²SCAN+rVV10. The lowest product also has In108–O120 parted, which its energy includes. The lowest product found with no other bond of the gas parted, no halogen in an anion's site and no new bond between anions is another form of COF (on 1 In and 1 O) + F (on 2 In). DFT also met a lower product, in which F123 has taken O119's site, for a reaction energy of -3.41 eV in r²SCAN+rVV10.", "r²SCAN+rVV10": -2.95, "HSE06-D3(BJ)": -2.85, "rev-vdW-DF2": -2.52, "RPBE": -1.84}, {"member": "bare bixbyite Y₂O₃(111)", "note": "Its path ends as COF (on 1 O and 1 Y) + F (on 3 Y). It's to the lowest product found, which is at another bond or site than the path. The path's own is -3.75 eV in r²SCAN+rVV10. The lowest product found with no other bond of the gas parted, no halogen in an anion's site and no new bond between anions is another form of COF (on 1 O and 1 Y) + F (on 3 Y). DFT also met a lower product, in which F123 has taken O119's site, for a reaction energy of -4.59 eV in r²SCAN+rVV10.", "r²SCAN+rVV10": -4.11, "HSE06-D3(BJ)": -4.01, "rev-vdW-DF2": -3.81, "RPBE": -3.19}, {"member": "bare diamond(100), with symmetric dimers (2×1)", "note": "Its own record lists a doubt. It ends as COF (on 1 C) + F (on 1 C).", "r²SCAN+rVV10": -3.4, "HSE06-D3(BJ)": -3.35, "rev-vdW-DF2": -3.19, "RPBE": -2.42}, {"member": "bare hexagonal La₂O₃(0001)", "note": "Its own record lists a doubt. Its path starts from an adduct with the surface, whose forming wasn't followed. Its path ends as COF (on 1 La and 1 O) + F (on 3 La), with the surface's La58–O85 formed. It's to the lowest product found, which is at another bond or site than the path. The path's own is -2.67 eV in r²SCAN+rVV10. The lowest product also has La79–O82 parted, which its energy includes. The lowest product found with no other bond of the gas parted is COF (on 2 La and 1 O) + F (on 3 La).", "r²SCAN+rVV10": -2.89, "HSE06-D3(BJ)": -2.81, "rev-vdW-DF2": -2.54, "RPBE": -1.77}, {"member": "bare monoclinic ZrO₂(-111)", "note": "Its path ends as COF (on 1 O and 1 Zr) + F (on 1 Zr). It's to the lowest product found, which is at another bond or site than the path. The path's own is -3.07 eV in r²SCAN+rVV10. The lowest product found with no other bond of the gas parted is COF (on 1 O and 1 Zr) + F (on 3 Zr).", "r²SCAN+rVV10": -3.23, "HSE06-D3(BJ)": -3.03, "rev-vdW-DF2": -2.89, "RPBE": -1.96}, {"member": "bare rutile GeO₂(110)", "note": "Its own record lists a doubt. Its path ends as COF (on 1 O) + F (on 1 Ge). It's to the lowest product found, which is at another bond or site than the path. The path's own is -1.66 eV in r²SCAN+rVV10. The lowest product found with no other bond of the gas parted is COF (on 1 Ge and 1 O) + F (on 1 Ge).", "r²SCAN+rVV10": -1.99, "HSE06-D3(BJ)": -1.81, "rev-vdW-DF2": -1.62, "RPBE": -0.64}, {"member": "bare rutile SnO₂(110)", "note": "Its own record lists a doubt. It ends as COF (on 1 O) + F (on 1 Sn). It's to the lowest product found. The first search's product gives -2.19 eV in r²SCAN+rVV10. The lowest product found with no other bond of the gas parted is COF (on 1 O and 1 Sn) + F (on 1 Sn).", "r²SCAN+rVV10": -2.71, "HSE06-D3(BJ)": -2.57, "rev-vdW-DF2": -2.25, "RPBE": -1.41}, {"member": "bare wurtzite ZnO(10-10)", "note": "Its own record lists a doubt. Its path starts from an adduct with the surface, whose forming wasn't followed. Its path ends as COF (on 1 O and 1 Zn) + F (on 2 Zn).", "r²SCAN+rVV10": -2.39, "HSE06-D3(BJ)": -2.24, "rev-vdW-DF2": -2.09, "RPBE": -1.59}, {"member": "bare α-Al₂O₃(0001)", "note": "Its own record lists a doubt. Its path ends as COF (on 1 Al and 1 O) + F (on 1 Al), with the surface's Al99–O113 and Al109–O113 parted.", "r²SCAN+rVV10": -2.83, "HSE06-D3(BJ)": -2.62, "rev-vdW-DF2": -2.71, "RPBE": -2.3}, {"member": "bare α-Al₂O₃(1-102)", "note": "Its path ends as COF (on 1 Al and 1 O) + F (on 1 Al).", "r²SCAN+rVV10": -2.72, "HSE06-D3(BJ)": -2.52, "rev-vdW-DF2": -2.48, "RPBE": -1.66}, {"member": "bare β-Ga₂O₃(010)", "note": "Its path ends as COF (on 1 Ga and 1 O) + F (on 2 Ga), with the surface's Ga88–O110 parted. DFT also met a lower product, in which F123 has taken O110's site, for a reaction energy of -3.84 eV in r²SCAN+rVV10.", "r²SCAN+rVV10": -3.64, "HSE06-D3(BJ)": -3.5, "rev-vdW-DF2": -3.16, "RPBE": -2.53}, {"member": "bare β-Si₃N₄(0001)", "note": "Its own record lists a doubt. Its path starts from an adduct with the surface, whose forming wasn't followed. Its path ends as COF (on 1 N and 1 Si) + F (on 1 Si).", "r²SCAN+rVV10": -6.26, "HSE06-D3(BJ)": -6.12, "rev-vdW-DF2": -5.76, "RPBE": -4.86}, {"member": "bare β-Si₃N₄(10-10)", "note": "Its own record lists a doubt. Its path ends as COF (on 1 N) + F (on 1 Si). It's to the lowest product found, which is at another bond or site than the path. The path's own is -2.04 eV in r²SCAN+rVV10. The lowest product found with no other bond of the gas parted is COF (on 1 N) + F (on 1 Si), with the surface's N44–Si80 parted.", "r²SCAN+rVV10": -5.31, "HSE06-D3(BJ)": -5.19, "rev-vdW-DF2": -4.96, "RPBE": -4.24}], "agreement": {"margin": 0.03, "all methods but RPBE": {"on_each_member's_sign": {"agree": 26, "disagree": 0}, "on_each_pair's_order": {"agree": 314, "disagree": 7, "too_close_to_tell": 4}}, "all methods": {"on_each_member's_sign": {"agree": 26, "disagree": 0}, "on_each_pair's_order": {"agree": 304, "disagree": 16, "too_close_to_tell": 5}}, "HSE06-D3(BJ) against r²SCAN+rVV10": {"on_each_member's_sign": {"agree": 26, "disagree": 0}, "on_each_pair's_order": {"agree": 320, "disagree": 0, "too_close_to_tell": 5}, "mean_difference": 0.134, "mean_absolute_difference_as_percent_of_the_mean_size": 4.8, "mean_absolute_difference_in_changes_between_members_as_percent_of_their_mean_size": 3.3}, "rev-vdW-DF2 against r²SCAN+rVV10": {"on_each_member's_sign": {"agree": 26, "disagree": 0}, "on_each_pair's_order": {"agree": 316, "disagree": 5, "too_close_to_tell": 4}, "mean_difference": 0.279, "mean_absolute_difference_as_percent_of_the_mean_size": 9.9, "mean_absolute_difference_in_changes_between_members_as_percent_of_their_mean_size": 9.6}, "RPBE against r²SCAN+rVV10": {"on_each_member's_sign": {"agree": 26, "disagree": 0}, "on_each_pair's_order": {"agree": 307, "disagree": 14, "too_close_to_tell": 4}, "mean_difference": 0.935, "mean_absolute_difference_as_percent_of_the_mean_size": 33.1, "mean_absolute_difference_in_changes_between_members_as_percent_of_their_mean_size": 18.9}}}]}